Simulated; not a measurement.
{"material": "amorphous Si₆₈Mg₃₂ oxide", "nominal_atomic_percent": {"Mg": 11.94, "O": 62.69, "Si": 25.37}, "how_its_cells_were_made": "The learned potential PET-MAD-S 1.6 cooled 6 melts of about 100 atoms (starting temperature 3700 to 4300 K) at 82 to 95 K/ps, with its pressure corrected to DFT's, to 45% of their starting temperature, and then to 300 K in a few ps. VASP, in r²SCAN+rVV10 without spin, then relaxed each glass's atoms and volume at 0 K. Springs kept the hot anions from pairing. So fast a quench leaves more disorder than a real glass has, and the composition may really crystallise or unmix.", "cell": "Number 3 of 6. One cell's values scatter about the glass's.", "atoms_in_the_cell": {"Mg": 12, "O": 62, "Si": 25}, "structure": {"method": "A learned potential's quench, last relaxed in r²SCAN+rVV10 by our DFT code.", "cubic_cell_side_angstrom": 10.801, "positions_angstrom": {"Mg": [[1.65, 7.76, 9.87], [2.33, 8.49, 1.72], [7.94, 6.01, 7.57], [8.14, 5.85, 1.81], [2.33, 3.67, 6.52], [5.0, 4.68, 6.57], [5.55, 10.54, 2.31], [7.74, 10.29, 4.87], [6.98, 7.78, 0.43], [10.12, 4.06, 7.68], [4.34, 1.64, 7.5], [6.15, 9.41, 8.57]], "O": [[9.71, 10.18, 8.06], [7.06, 2.84, 1.96], [7.02, 0.64, 3.5], [10.48, 1.88, 7.71], [3.33, 7.28, 8.89], [0.48, 6.77, 5.19], [8.35, 0.99, 0.57], [1.33, 0.63, 1.71], [4.65, 6.93, 3.49], [3.52, 4.31, 7.91], [2.05, 7.88, 6.98], [0.47, 5.98, 10.4], [10.64, 2.4, 2.97], [6.81, 5.34, 6.11], [0.64, 3.55, 9.21], [0.97, 0.98, 9.88], [5.57, 8.05, 9.95], [1.67, 9.4, 0.06], [4.34, 2.75, 9.89], [7.11, 2.82, 9.96], [6.87, 5.39, 3.5], [9.21, 4.34, 1.8], [3.78, 3.71, 5.23], [3.26, 7.21, 0.52], [4.41, 4.5, 2.73], [5.3, 9.17, 4.68], [6.72, 10.09, 6.55], [0.95, 0.56, 4.28], [9.48, 9.72, 3.82], [0.66, 8.34, 2.66], [9.13, 5.16, 5.02], [2.29, 1.99, 7.7], [4.32, 0.49, 5.99], [4.3, 6.47, 6.44], [9.42, 0.46, 5.75], [6.13, 6.28, 1.37], [6.99, 9.54, 1.41], [10.3, 8.09, 9.45], [0.45, 9.31, 5.71], [4.97, 5.47, 9.81], [8.82, 7.49, 2.54], [8.04, 9.56, 9.94], [5.74, 1.12, 0.67], [0.84, 3.75, 1.07], [4.54, 8.95, 7.27], [8.51, 6.53, 10.66], [2.51, 2.51, 3.23], [5.81, 2.98, 7.55], [2.69, 8.29, 4.54], [5.06, 2.14, 3.49], [2.69, 4.64, 10.39], [3.34, 0.58, 0.16], [7.94, 1.37, 7.88], [0.53, 4.3, 6.12], [9.66, 9.63, 1.22], [7.38, 3.12, 4.59], [0.47, 4.85, 3.46], [9.78, 5.86, 8.3], [5.13, 0.41, 8.96], [3.97, 9.33, 2.51], [8.0, 7.99, 7.98], [8.23, 3.97, 7.9]], "Si": [[3.94, 4.26, 9.44], [6.69, 2.21, 3.43], [9.03, 8.91, 8.77], [7.56, 4.74, 4.84], [5.44, 5.77, 2.72], [7.13, 2.05, 0.56], [8.27, 10.18, 0.68], [10.56, 10.44, 4.83], [9.32, 0.78, 7.37], [4.37, 6.99, 10.18], [1.14, 4.47, 10.51], [5.17, 9.98, 6.11], [3.89, 3.26, 3.69], [3.62, 7.57, 7.3], [1.21, 1.55, 3.02], [9.82, 6.51, 9.75], [4.15, 8.41, 3.82], [10.77, 5.26, 4.93], [10.59, 3.89, 2.32], [1.42, 8.03, 5.51], [7.22, 2.81, 8.29], [9.91, 8.63, 2.53], [1.78, 0.17, 0.24], [1.03, 2.0, 8.65], [4.63, 1.19, 10.26]]}}, "density": {"method": "The volume that VASP's r²SCAN+rVV10 gave after the learned potential's quench.", "known_error": "It was 4% from the measured density (root mean square) in 45 oxide glasses and dense films.", "g_per_cm3": 2.62}, "thermal_conductivity": {"method": "Calculated by the harmonic theory of Allen and Feldman, in r²SCAN+rVV10 without spin, by our plane-wave PAW DFT code. That relaxed the cell's atoms again at its volume, to 0.003 eV/Å, and found its force constants by perturbation theory, at 500 eV and Γ. They were interpolated to 4×4×4 wavevectors, with the long-ranged forces of the Born charges. A mode's diffusivity sums its couplings to the others by the heat flux, and we gave that sum's delta function a Gaussian's standard deviation of 1.4 meV, which is four spacings of the lower half of the modes. The modes have Bose–Einstein statistics, and the structure is frozen at every temperature. Anharmonicity, the long free paths of sound waves, any electrons' heat and a film's interfaces are left out.", "known_error": "It usually reads low, and it failed its check on films. For about 55 bulk oxide glasses at room temperature, it gave a median 0.8 of the measured value, and 0.65 to 1.1 for eight in ten. About a quarter of those were measured as diffusivities, which we multiplied by our own heat capacities. For 19 oxide and nitride films the median was 0.8 too, but that range was 0.5 to 1.6, and it predicted the changes between one laboratory's films no better than assuming none. In–Zn and In–Ga–Zn oxides read 0.45 to 0.75, and no oxide of Hf or Zr could be checked. Other temperatures are nearly unchecked, and the cold values can be much lower still, as Si₃N₄'s was at 100 K.", "cautions": ["Some of these results are doubtful; see the notes after them."], "at_300_k_w_per_m_k": 1.1, "along_x_y_and_z_at_300_k_w_per_m_k": [1.1, 1.11, 1.07], "by_temperature_w_per_m_k": {"100 K": 0.529, "150 K": 0.751, "200 K": 0.906, "250 K": 1.02, "300 K": 1.1, "400 K": 1.2, "500 K": 1.27, "600 K": 1.31}, "notes_on_the_results": {"cautions": ["In this cell, some interpolated modes away from Γ are imaginary, and are left out."]}}, "dielectric_response": {"method": "Perturbation theory in r²SCAN+rVV10 by our DFT code, on a shifted 2×2×2 mesh, with the ions' part from the harmonic modes at Γ. One soft mode can dominate that part in a cell.", "known_error": "These weren't themselves checked against measurements. In 356 oxide cells both constants were a median 2% above those of a method in VASP, whose static constant erred by about 25% against measured oxides. That one was 1.6 to 1.8 times too high for five of nine films with much La or Zr, and only 0.4 to 0.6 of the four highest measured constants, those of Nb₂O₅, SrTa₂O₆, LaLuO₃ and a bismuth borate.", "electronic_dielectric_constant": 2.44, "static_dielectric_constant": 7.23, "mean_born_charges_e": {"Mg": 2.04, "O": -1.68, "Si": 3.19}}, "run_times": ["r²SCAN+rVV10 relaxation, perturbation theory with a field and Allen–Feldman sums in our DFT code (99 atoms): 370 s on 16 vCPUs (AMD EPYC)."]}